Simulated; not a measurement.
{"formula": "K2CuNbS4", "space_group": "Fddd", "property": "surface energy and band edges", "of": {"face": "(0 0 1)", "termination": "K, with 2 S at 0.34 Å beneath it as cut"}, "method": {"name": "r²SCAN+rVV10 on a slab, with HSE06 for the band edges that are marked so", "program": "dft", "known_error": "In our tests on ten faces, ionisation energies were on average 0.4 eV off in HSE06 and 0.8 in r²SCAN, and up to 1.1 and 1.7 too low (MgO), and seven faces' affinities 0.3 and 0.4 eV off on average, and up to 0.9 and 1.2; the surface energy is untested."}, "notes": ["The cut breaks 11.2 K–S (3.38 Å) bonds per nm², for the two new faces together.", "The slab is bare and stoichiometric. A learned potential (PET-OMat) chose its cut and starting positions, from which r²SCAN+rVV10 relaxed it, with its middle held. A reconstruction may have been missed.", "The remaining notes are on the crystal's structure and ground state.", "r²SCAN+rVV10 puts Cu's and Ag's filled d levels too high, so such a compound's gap is typically 0.6 to 1.1 eV too narrow, and can close."], "values": {"surface_energy_J_per_m2": 0.2, "ionisation_energy_eV": 4.85, "electron_affinity_eV": 2.65, "ionisation_energy_hse06_eV": 5.35, "electron_affinity_hse06_eV": 2.37, "gap_at_face_eV": 2.2, "tensile_surface_stress_averaged_over_directions_N_per_m": 0.1, "outer_atoms_move_out_from_slab_middle_A": {"K": -0.18}}, "structure": {"origin_choice": 2, "cell": {"a": 5.525, "b": 12.969, "c": 22.868}, "sites": [["K", "16g", 0.125, 0.125, 0.446], ["Cu", "8a", 0.125, 0.125, 0.125], ["Nb", "8b", 0.125, 0.125, 0.625], ["S", "32h", 0.1196, 0.2732, 0.9313]], "relaxed_in": "r²SCAN+rVV10", "starting_structure": "a measured one from the Crystallography Open Database", "slab": {"atoms": 32, "thickness_A": 22.9, "surface_cell": {"a": 5.52, "b": 7.05, "gamma": 66.9}}}, "ground_state": {"method": "r²SCAN+rVV10", "program": "dft", "energy_above_hull_meV_per_atom": 0, "magnetic_order": "none"}, "run_times": {"this_property": ["The learned potential PET-OMat, first guess at the structure, which DFT may not use (16 atoms): 10 s on 4 vCPUs (Intel Xeon).", "The learned potential PET-OMat, screening and relaxations of candidate slabs, 3 runs (at most 128 atoms): from 52 s (1 face) to 6.5 min (15 faces) on 16 vCPUs (AMD EPYC), summing to 8.7 min.", "r²SCAN+rVV10 relaxation in a fixed cell, 6 runs (cell with vacuum): from 15 s (32 atoms, 6 k-points, 5 steps) to 40 s (16 atoms, 9 k-points, 4 steps) on 16 vCPUs, summing to 2.9 min.", "r²SCAN+rVV10 single point, 6 runs: from 7 s (16 atoms, 32 k-points) to 50 s (32 atoms, 3 k-points, cell with vacuum) on 4 vCPUs, summing to 1.9 min.", "r²SCAN+rVV10 single point, 6 runs (cell with vacuum): from 9 s (32 atoms, 12 k-points) to 28 s (48 atoms, 8 k-points) on 16 vCPUs, summing to 1.8 min.", "r²SCAN+rVV10 single point with band energies, 3 runs (cell with vacuum): from 47 s (32 atoms, 12 k-points, bands at 29 k-points) to 74 s (48 atoms, 8 k-points, bands at 18 k-points) on 16 vCPUs (Intel Xeon), summing to 2.8 min.", "r²SCAN+rVV10 single point with band energies, 2 runs (16 atoms, bands at 1 k-point): 12 s (30 k-points) and 45 s (24 k-points) on 4 vCPUs (Intel Xeon).", "HSE06 single point with band energies (16 atoms, 30 k-points, bands at 2 k-points): 33 s on 16 vCPUs (Intel Xeon).", "HSE06 single point, 3 runs (cell with vacuum): from 18 s (16 atoms, 6 k-points) to 63 s (32 atoms, 6 k-points) on 16 vCPUs (Intel Xeon), summing to 2.3 min.", "Together these used 5.3 vCPU-hours.", "These runs were for 3 cuts of its faces together."]}}